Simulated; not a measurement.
{"property": "hyperfine couplings of a paramagnetic defect, as ESR and ENDOR would see them", "host": "α-quartz SiO₂", "formula": "SiO2", "defect": "a vacancy of O", "symbol": "v_O", "charge": 1, "spin_S": "1/2", "method": "Every coupling is calculated by DFT, and not measured, in the plane-wave PAW program VASP 6.6.1 (a patched build), with the tensors as in Szász, Hornos, Marsman and Gali (Phys. Rev. B 88, 075202). Each is under its method's name: the screened hybrid HSE06; DD-PBE0, an unscreened hybrid with a share of 1/ε∞ = 0.417 of exact exchange (with ε∞ from r²SCAN in our DFT code); the meta-GGA r²SCAN; or the GGA PBEsol. With less exact exchange a trapped carrier tends to spread further. The cell has 144 sites, on r²SCAN's lattice from our DFT code, with the Γ point alone, a cutoff of 400 eV and the PAW files O and Si_GW. The starting structure and the spin came from an earlier search over sites, shapes and spins, in r²SCAN and HSE06 in our DFT code. HSE06 relaxed it at that spin, aiming at forces under 0.05 eV/Å. Each method was then made self-consistent at that one structure and spin, from HSE06's orbitals. The contact term includes VASP's perturbative term for the core's polarisation at O, which VASP finds with a GGA's potential in every method. It leaves out the frozen core's polarisation at Si. The calculation is scalar-relativistic, with no spin–orbit coupling, and so has no g shift and no orbital term. It has no vibrations either. Nuclear spins, moments and abundances are from EasySpin's table, after Stone (IAEA INDC(NDS)-0658 and 0650).", "lab_check": "For nuclei other than transition-metal guests' own, the method passed its check against 73 measured couplings of 45 centres: HSE06's median error in a coupling's size was 7%, with 65 within 30%. DD-PBE0's was 7%, r²SCAN's 10% and PBEsol's 19%. HSE06's median error in 16 measured quadrupole couplings' sizes was 8%, and 58 of 71 centres had the point group of their source's model. Signs weren't checked, and many of the measured values were read from abstracts or from others' tables. Another 8 measured centres have no finished calculation. This centre was among the measured ones, and HSE06's error in size was +1% for the coupling of Si that it puts at 1286 MHz, +12% for the coupling of Si that it puts at 30.9 MHz and +15% for the coupling of Si that it puts at 30.8 MHz.", "known_error": "In tests in HSE06 on a few centres, the largest coupling of the atom with the most spin changed by up to 7% in a cell twice as large (5 centres, in SiC, AlN, Si₃N₄ and HfO₂), by up to 3% with a higher cutoff and finer grids (9 centres), and by under 1% when relaxed further (10). In the first two of those tests, weaker couplings changed by up to 11% and 6%. All of those were at the Γ point. For five more centres in smaller cells of InGaZnO₄, In₂O₃ and ZnO, three of them at a mean-value point, the higher cutoff and finer grids changed none by over 4%. In narrower gaps the spin reaches further, and the errors are larger: for Se⁺ in Si, in PBEsol, 512 sites on a mesh changed the nearest Si's coupling by about 20%, and a weaker one by over a factor of two. Each PAW file was tested on a few small radicals or free ions, against all-electron X2C in PySCF in the same functional, with the coupling's operator by our own code. Each isotope below has VASP's error in a for the worst test with s-like spin, and for the worst with pure p or d spin, whose a comes from polarisation alone, where there was such a test. Those errors are percentages of the all-electron HSE06 value, and a positive one lies on the side away from zero. With p or d spin, much of r²SCAN's and PBEsol's difference from HSE06 in a is this error in the core's treatment, so b and the atoms' spins compare the functionals more fairly. The field gradients weren't tested in that way. Quadrupole couplings of B, Zn, Ga, Ge and In may be somewhat off. Searching 61 defects again, with three times the random moves, found a lower state at 7 of their 183 stable charges (4%).", "definitions": "Couplings are for H = S·A·I, with the state's whole spin S, and include the sign of the isotope's magnetic moment. The isotropic part a is the contact term. The axial part b is half of the dipolar principal value of largest size, so an axial tensor has a + 2b along its axis and a − b across it. At g = 2, 28.0 MHz splits a line by 1 mT. Vzz is the electric field gradient's principal value of largest size, and η is |Vxx − Vyy|/|Vzz|. In the methods other than HSE06, b and Vzz are from the principal values whose axes lie nearest to HSE06's. An atom's spin is the net spin, in electrons, of all the space that is nearer to it than to any other atom, so a vacancy's is shared among its neighbours. The parts by angular momentum are those within its PAW sphere, which misses much of a diffuse orbital and can take in some of a neighbour's. Places are in Å from the defect's middle. They and the axes are in the Cartesian frame of the primitive cell below. A small v is a vacancy.", "notes": ["In the search this charge was never the lowest, at any Fermi level in the gap, so it would be seen only out of equilibrium, as after light or irradiation."], "structure_in_HSE06": {"in_words": "One Si lies between the sites, with 4 O at 1.58 to 1.82 Å. A 2-fold site of O is empty, 3.02 Å from the Si. A 4-fold site of Si is empty, 1.41 Å from the Si. The two empty sites are 1.62 Å apart. A host's atom between the sites, with an empty site beside it, has sometimes just swung aside, with its bonds whole.", "atoms_as_element_x_y_z_spin": ["Si -0.88 0.63 -1.00 0.00", "O -1.23 1.27 0.40 0.01", "O -1.27 -0.90 -1.08 0.01", "O 0.64 0.82 -1.46 0.01", "Si 1.46 -2.00 1.72 0.72", "O -1.81 1.61 -2.22 0.00"]}, "spin_on_all_atoms_by_element": {"HSE06": {"O": 0.26, "Si": 0.74}, "DD-PBE0": {"O": 0.25, "Si": 0.75}, "r²SCAN": {"O": 0.26, "Si": 0.74}, "PBEsol": {"O": 0.27, "Si": 0.72}}, "isotopes": {"²⁹Si": {"I": "1/2", "γ/2π_MHz/T": -8.465, "natural_abundance_percent": 4.6832, "tests_on_radicals": {"with s-like spin": {"all_electron_a_in_HSE06_MHz": -416, "VASP's_error_percent": {"HSE06": 1, "r²SCAN": -5, "PBEsol": 2}}, "with pure p spin": {"all_electron_a_in_HSE06_MHz": -145, "VASP's_error_percent": {"HSE06": 3, "r²SCAN": -15, "PBEsol": 8}}, "VASP's_error_in_b_in_HSE06_percent": -1}}, "¹⁷O": {"I": "5/2", "γ/2π_MHz/T": -5.774, "Q_barn": -0.0256, "natural_abundance_percent": 0.038, "tests_on_radicals": {"with s-like spin": {"all_electron_a_in_HSE06_MHz": -275, "VASP's_error_percent": {"HSE06": 3, "r²SCAN": 15, "PBEsol": 6}}, "with pure p spin": {"all_electron_a_in_HSE06_MHz": -58.8, "VASP's_error_percent": {"HSE06": 5, "r²SCAN": 69, "PBEsol": 19}}, "VASP's_error_in_b_in_HSE06_percent": 2}}}, "about_the_shells": "No symmetry was imposed on the runs. The approximate point group has those of the crystal's operations that keep the nearby atoms within 0.07 Å (0.2 Å in a flexible network, if its bonds match), and the main spins and their couplings within 15%, in HSE06 or on a mesh if one was run. Spins and tensors are averaged over it, since the supercell and its k-point often have less symmetry than the defect. Where they split like nuclei by more than that, the group found is too low. A shell is the nuclei of one element that lie about as far from the defect's middle and whose principal values match within about 5% of the largest, by symmetry or by chance. Its values are their mean, and its place, neighbours and axis are those of one of them. Only the defect's own atoms, those with the most spin and the most strongly coupled are given, and none that lies nearly as close to the defect's image in the next cell. The values are for one frozen structure, whose spin can be gathered on fewer atoms than ESR finds. A real centre that hops or tunnels between like distortions shows their average, and one on another of the host's sites may differ.", "approximate_point_group": "C1", "shells": [{"nucleus": "²⁹Si", "count": 1, "role": "the defect's own", "place_Å": "-0.88 0.63 -1.00", "from_the_nearest_atom_with_the_most_spin_Å": 4.45, "neighbours": "4 O at 1.58 to 1.82 Å", "spin_on_each_atom": {"HSE06": 0.001, "DD-PBE0": 0.001, "r²SCAN": 0.002, "PBEsol": 0.002}, "isotropic_a_MHz": {"HSE06": 0.11, "DD-PBE0": 0.2, "r²SCAN": -0.01, "PBEsol": -0.21}, "axial_b_MHz": {"HSE06": -0.27, "DD-PBE0": -0.27, "r²SCAN": -0.29, "PBEsol": -0.28}, "principal_values_in_HSE06_MHz": [-0.44, 0.39, 0.38], "axis_of_b_in_HSE06": "0.56 -0.51 0.65"}, {"nucleus": "²⁹Si", "count": 1, "role": "the one with the most spin in HSE06", "place_Å": "1.46 -2.00 1.72", "neighbours": "3 O at 1.62 Å", "spin_on_each_atom": {"HSE06": 0.725, "DD-PBE0": 0.736, "r²SCAN": 0.72, "PBEsol": 0.701}, "spin_in_its_sphere_in_HSE06": {"s": 0.127, "p": 0.163, "d": 0.02}, "isotropic_a_MHz": {"HSE06": -1170, "DD-PBE0": -1186, "r²SCAN": -1170, "PBEsol": -1141}, "axial_b_MHz": {"HSE06": -57.8, "DD-PBE0": -59.3, "r²SCAN": -56.7, "PBEsol": -53.9}, "principal_values_in_HSE06_MHz": [-1286, -1113, -1112], "axis_of_b_in_HSE06": "-0.24 0.90 -0.37"}, {"nucleus": "¹⁷O", "count": 1, "place_Å": "1.50 -3.07 0.50", "from_the_nearest_atom_with_the_most_spin_Å": 1.62, "neighbours": "2 Si at 1.61 to 1.62 Å", "spin_on_each_atom": {"HSE06": 0.061, "DD-PBE0": 0.059, "r²SCAN": 0.06, "PBEsol": 0.063}, "spin_in_its_sphere_in_HSE06": {"s": 0.011, "p": 0.036}, "isotropic_a_MHz": {"HSE06": -94.9, "DD-PBE0": -94.1, "r²SCAN": -99.2, "PBEsol": -97.4}, "core's_part_of_a_in_HSE06_MHz": 4.68, "axial_b_MHz": {"HSE06": -8.27, "DD-PBE0": -8.14, "r²SCAN": -8.53, "PBEsol": -8.21}, "principal_values_in_HSE06_MHz": [-111, -87.1, -86.1], "axis_of_b_in_HSE06": "-0.09 0.99 0.14", "quadrupole_coupling_eQVzz/h_MHz": {"HSE06": -5.39, "DD-PBE0": -5.47, "r²SCAN": -5.16, "PBEsol": -5.13}, "η_in_HSE06": 0.15}, {"nucleus": "¹⁷O", "count": 1, "place_Å": "2.91 -1.97 2.42", "from_the_nearest_atom_with_the_most_spin_Å": 1.62, "neighbours": "2 Si at 1.61 to 1.62 Å", "spin_on_each_atom": {"HSE06": 0.052, "DD-PBE0": 0.05, "r²SCAN": 0.051, "PBEsol": 0.054}, "spin_in_its_sphere_in_HSE06": {"s": 0.01, "p": 0.031}, "isotropic_a_MHz": {"HSE06": -87.9, "DD-PBE0": -87.3, "r²SCAN": -91.4, "PBEsol": -90.0}, "core's_part_of_a_in_HSE06_MHz": 3.77, "axial_b_MHz": {"HSE06": -7.06, "DD-PBE0": -6.95, "r²SCAN": -7.28, "PBEsol": -7.02}, "principal_values_in_HSE06_MHz": [-102, -81.4, -80.4], "axis_of_b_in_HSE06": "0.65 -0.65 0.39", "quadrupole_coupling_eQVzz/h_MHz": {"HSE06": -5.6, "DD-PBE0": -5.69, "r²SCAN": -5.37, "PBEsol": -5.33}, "η_in_HSE06": 0.17}, {"nucleus": "¹⁷O", "count": 1, "place_Å": "0.39 -2.50 2.84", "from_the_nearest_atom_with_the_most_spin_Å": 1.62, "neighbours": "2 Si at 1.61 to 1.62 Å", "spin_on_each_atom": {"HSE06": 0.076, "DD-PBE0": 0.073, "r²SCAN": 0.076, "PBEsol": 0.079}, "spin_in_its_sphere_in_HSE06": {"s": 0.006, "p": 0.055}, "isotropic_a_MHz": {"HSE06": -54.0, "DD-PBE0": -55.5, "r²SCAN": -57.3, "PBEsol": -53.2}, "core's_part_of_a_in_HSE06_MHz": 9.17, "axial_b_MHz": {"HSE06": -12.6, "DD-PBE0": -12.4, "r²SCAN": -13.0, "PBEsol": -12.5}, "principal_values_in_HSE06_MHz": [-79.1, -42.0, -40.8], "axis_of_b_in_HSE06": "0.14 0.78 -0.62", "quadrupole_coupling_eQVzz/h_MHz": {"HSE06": -5.17, "DD-PBE0": -5.27, "r²SCAN": -4.91, "PBEsol": -4.9}, "η_in_HSE06": 0.36}, {"nucleus": "¹⁷O", "count": 1, "place_Å": "0.87 0.59 4.12", "from_the_nearest_atom_with_the_most_spin_Å": 3.58, "neighbours": "2 Si at 1.61 Å", "spin_on_each_atom": {"HSE06": 0.01, "DD-PBE0": 0.01, "r²SCAN": 0.011, "PBEsol": 0.011}, "spin_in_its_sphere_in_HSE06": {"p": 0.002}, "isotropic_a_MHz": {"HSE06": -3.25, "DD-PBE0": -3.08, "r²SCAN": -4.03, "PBEsol": -3.75}, "core's_part_of_a_in_HSE06_MHz": 0.32, "axial_b_MHz": {"HSE06": -0.68, "DD-PBE0": -0.65, "r²SCAN": -0.76, "PBEsol": -0.66}, "principal_values_in_HSE06_MHz": [-4.6, -2.6, -2.56], "axis_of_b_in_HSE06": "-0.03 0.57 0.82", "quadrupole_coupling_eQVzz/h_MHz": {"HSE06": -5.41, "DD-PBE0": -5.5, "r²SCAN": -5.17, "PBEsol": -5.15}, "η_in_HSE06": 0.22}, {"nucleus": "¹⁷O", "count": 2, "place_Å": "-1.52 -3.68 4.16", "from_the_nearest_atom_with_the_most_spin_Å": 4.2, "neighbours": "2 Si at 1.61 Å", "spin_on_each_atom": {"HSE06": 0.002, "DD-PBE0": 0.002, "r²SCAN": 0.002, "PBEsol": 0.003}, "spin_in_its_sphere_in_HSE06": {"p": 0.001}, "isotropic_a_MHz": {"HSE06": -3.59, "DD-PBE0": -3.16, "r²SCAN": -4.02, "PBEsol": -4.62}, "core's_part_of_a_in_HSE06_MHz": 0.14, "axial_b_MHz": {"HSE06": -0.36, "DD-PBE0": -0.33, "r²SCAN": -0.38, "PBEsol": -0.4}, "principal_values_in_HSE06_MHz": [-4.31, -3.26, -3.21], "axis_of_b_in_HSE06": "0.85 0.31 -0.42", "quadrupole_coupling_eQVzz/h_MHz": {"HSE06": -5.37, "DD-PBE0": -5.46, "r²SCAN": -5.13, "PBEsol": -5.11}, "η_in_HSE06": 0.21}, {"nucleus": "¹⁷O", "count": 1, "place_Å": "3.34 -4.84 1.11", "from_the_nearest_atom_with_the_most_spin_Å": 3.47, "neighbours": "2 Si at 1.61 to 1.62 Å", "spin_on_each_atom": {"HSE06": 0.002, "DD-PBE0": 0.001, "r²SCAN": 0.002, "PBEsol": 0.002}, "spin_in_its_sphere_in_HSE06": {"p": 0.001}, "isotropic_a_MHz": {"HSE06": -2.84, "DD-PBE0": -2.41, "r²SCAN": -3.29, "PBEsol": -3.86}, "core's_part_of_a_in_HSE06_MHz": 0.14, "axial_b_MHz": {"HSE06": -0.36, "DD-PBE0": -0.33, "r²SCAN": -0.39, "PBEsol": -0.42}, "principal_values_in_HSE06_MHz": [-3.56, -2.49, -2.47], "axis_of_b_in_HSE06": "0.73 -0.67 -0.09", "quadrupole_coupling_eQVzz/h_MHz": {"HSE06": -5.4, "DD-PBE0": -5.49, "r²SCAN": -5.15, "PBEsol": -5.14}, "η_in_HSE06": 0.21}], "agreement_between_methods": {"about": "Each is against HSE06. The overlap is 1 − Σ|s − s′|/Σ(|s| + |s′|) over all atoms, and is 1 where their spins are the same. The counts and the mean are over the shells above that have a principal value of 5 MHz or more in HSE06, and the mean is of the changes' sizes, in the principal value whose axis lies nearest to that of HSE06's largest.", "DD-PBE0": {"overlap_of_the_atoms'_spins": 0.99, "shells_with_the_same_sign_of_a": "4 of 4", "same_strongest_shell": true, "mean_change_in_the_largest_principal_value_percent": 1}, "r²SCAN": {"overlap_of_the_atoms'_spins": 0.99, "shells_with_the_same_sign_of_a": "4 of 4", "same_strongest_shell": true, "mean_change_in_the_largest_principal_value_percent": 3}, "PBEsol": {"overlap_of_the_atoms'_spins": 0.98, "shells_with_the_same_sign_of_a": "4 of 4", "same_strongest_shell": true, "mean_change_in_the_largest_principal_value_percent": 2}}, "host_crystal": {"space_group": "P3_221", "primitive_cell_Å": ["4.9192 0.0000 0.0000", "-2.4596 4.2602 0.0000", "0.0000 0.0000 5.4160"], "supercell_matrix": [[-2, 1, 0], [-2, -3, 0], [2, 1, 2]], "nearest_image_Å": 13}, "run_times": ["a rough start in PBEsol or PBEsol+U, an HSE06 relaxation, and the couplings in HSE06 and then in the three other methods, in VASP (143 atoms): 3,668 s on 16 vCPUs (AMD EPYC)."]}